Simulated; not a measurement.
{"conductor": "Hf (hcp)", "boundary": "(21-33) twin boundary", "disorientation_deg": 67, "series": ["The resistance of grain boundaries in Hf (hcp): twins by 180° about the boundary's normal", "The resistance of the (21-33) twin boundary in hcp conductors"], "method": "Landauer transmission at zero bias between two semi-infinite perfect crystals, from plane-wave PAW DFT in our DFT code, in r²SCAN, PBEsol, LAK (the meta-GGA of Lebeda, Aschebrock and Kümmel) and PBEsol+SOC (with spin–orbit coupling), all on one structure. The junction's potential comes from a slab of 128 atoms, with about 15 Å or more of each crystal, k-points that span 38 Å or more, a Gaussian smearing of 0.1 eV and no search for lower electronic states. Each crystal's potential comes from a bulk run of its own. The plane waves fade out smoothly around 330 eV in r²SCAN, 300 eV in PBEsol, 570 eV in LAK and 300 eV in PBEsol+SOC. The conductance per area, G, is averaged over the electrons' energies at 300 K, with the atoms at rest, and is summed over 711 inequivalent k-points in r²SCAN, which the program refined. With G₁ and G₂ the perfect crystals' ballistic conductances, the specific resistance is 1/G − (1/G₁ + 1/G₂)/2, a formula that takes the arriving electrons' directions to be randomised. 1 fΩ m² is 10⁻¹⁵ Ω m². In r²SCAN, PBEsol, LAK and PBEsol+SOC we left out the program's second self-consistent run, at 300 K and on refined k-points.", "structure_found_by": "The clean boundary is flat, ordered and at 0 K. 1,970 trials on interatomic potentials, ranked by the learned potential PET-MAD, proposed its forms. r²SCAN relaxed the best in a periodic bicrystal, whose boundaries are about 14 Å apart, and this is the lowest that ended soundly, or the simplest that ties with it. It was then set between two perfect crystals at r²SCAN's lattice, which were held at the offset of that bicrystal's grains, and r²SCAN relaxed the 27 Å between them again, in a slab with about 7 Å or more of each.", "tests": "On 15 ordered grain boundaries in 11 conductors, 25 Å of each crystal in the slab changed the resistance by at most 0.5%. Relaxing a region about 10 Å thicker around each of those boundaries changed its resistance by at most 2%. As a second code, SIESTA with TBtrans repeated 200 of our smaller ordered boundaries in PBEsol, on the same structures and by the same formula. Of those, 95 had a guest, and 183 were drawn at random. It gave no result on 2 more. Our DFT code's whole resistance differed from SIESTA's by a median 1.3%, and by at most 20%.", "lab_check": "This method missed its lab check. As a share of what measured polycrystals show for each boundary crossed, which is itself uncertain by up to twofold, the median resistance of clean coincidence boundaries was about 90% in Al, 20% in Cu and 20% in Ni. Against less certain measurements it was about 50% in Au and 80% in Mo. Aluminium's coherent twin resisted 9 times as much as in its one measurement, in each of two programs. Earlier studies by this method missed too, as real boundaries in bulk metals resisted more than the calculated ones.", "results": {"r²SCAN": {"specific_resistance_fOhm_m2": 2.24, "conductance_per_fOhm_m2": 0.2419, "perfect_crystal's_ballistic_conductance_per_fOhm_m2": 0.527, "percent_of_channels_reflected": 54.1, "program's_estimate_of_the_k_sum's_error_in_the_conductance_percent": 0.7}, "PBEsol": {"specific_resistance_fOhm_m2": 2.18, "conductance_per_fOhm_m2": 0.2479, "perfect_crystal's_ballistic_conductance_per_fOhm_m2": 0.541, "percent_of_channels_reflected": 54.1, "program's_estimate_of_the_k_sum's_error_in_the_conductance_percent": 0.7}, "LAK": {"specific_resistance_fOhm_m2": 2.29, "conductance_per_fOhm_m2": 0.2368, "perfect_crystal's_ballistic_conductance_per_fOhm_m2": 0.516, "percent_of_channels_reflected": 54.1, "program's_estimate_of_the_k_sum's_error_in_the_conductance_percent": 0.7}, "PBEsol+SOC": {"specific_resistance_fOhm_m2": 2.21, "conductance_per_fOhm_m2": 0.244, "perfect_crystal's_ballistic_conductance_per_fOhm_m2": 0.53, "percent_of_channels_reflected": 53.9, "program's_estimate_of_the_k_sum's_error_in_the_conductance_percent": 0.7}}, "range_across_methods_as_percent_of_their_mean": 4.6, "resistivity_that_one_such_boundary_across_a_line_every_10_nm_would_add_uOhm_cm": {"r²SCAN": 22.4, "PBEsol": 21.8, "LAK": 22.9, "PBEsol+SOC": 22.1}, "copper_calculated_likewise": {"boundary": "Σ5 (210)[001] symmetric tilt boundary", "specific_resistance_fOhm_m2": {"r²SCAN": 0.142, "PBEsol": 0.14, "LAK": 0.146}, "this_boundary's_over_that": {"r²SCAN": 16, "PBEsol": 16, "LAK": 16}}, "the_boundary": {"about": "In r²SCAN, for the clean boundary in the periodic bicrystal. A bond joins atoms within 3.84 Å. An atom is disturbed if its neighbours lie, as a root mean square, over a tenth of the shortest bond from their places in either grain. The grains are distorted even in their middles, so the bicrystal's two boundaries interact. ", "lattice_constants_A": [3.198, 3.198, 5.047], "energy_J_m2": 0.917, "excess_volume_A3_per_A2": 0.2, "repeat's_area_A2": 50.3, "the_boundary's_plane_is": "a mirror", "disturbed_atoms_per_nm2": 23.9, "net_bonds_missing_per_nm2": 8.0, "shortest_distances_A": {"bicrystal": {"Hf–Hf": 2.91}, "bulk": {"Hf–Hf": 3.13}}}, "its_electrons": {"method": "r²SCAN", "percent_reflected_at_0.15_eV_below_the_Fermi_level_at_it_and_0.15_eV_above": [51, 54, 56]}, "structure": {"repeat_in_the_plane_A": [[5.9747, 0.0, 0.0], [0.8561, 8.419, 0.0]], "lower_crystal": {"fills_the_heights_below_A": 0.1, "vectors_A": [[-5.9747, 0.0, 0.0], [-0.8561, -8.419, 0.0], [0.8561, 2.9508, 0.8889]], "atoms_A": [["Hf", -0.209, 6.705, 7.73], ["Hf", 1.922, 4.665, 6.693]]}, "atoms_between_A": [["Hf", 3.61, 0.848, 0.462], ["Hf", 1.479, 8.356, 0.608], ["Hf", 4.466, 3.802, 1.353], ["Hf", 1.481, 2.889, 1.502], ["Hf", 5.325, 6.749, 2.256], ["Hf", 2.337, 5.842, 2.404], ["Hf", 5.324, 1.279, 3.122], ["Hf", 2.334, 0.372, 3.269], ["Hf", 6.179, 4.231, 4.025], ["Hf", 3.194, 3.325, 4.172], ["Hf", 1.073, 7.19, 4.937], ["Hf", 4.058, 6.275, 5.09], ["Hf", 1.058, 1.709, 5.784], ["Hf", 4.041, 0.801, 5.908], ["Hf", 1.916, 4.668, 6.684], ["Hf", 4.911, 3.754, 6.843], ["Hf", 2.792, 7.637, 7.636], ["Hf", 5.777, 6.726, 7.77], ["Hf", 2.753, 2.113, 8.42], ["Hf", 5.74, 1.216, 8.556], ["Hf", 3.653, 5.124, 9.319], ["Hf", 0.674, 4.196, 9.501], ["Hf", 1.509, 7.13, 10.455], ["Hf", 4.499, 8.057, 10.492], ["Hf", 4.464, 2.58, 10.936], ["Hf", 1.447, 1.579, 11.176], ["Hf", 5.302, 5.533, 12.017], ["Hf", 2.315, 4.653, 12.044], ["Hf", 6.185, 8.267, 13.533], ["Hf", 3.218, 7.49, 13.533], ["Hf", 6.191, 2.938, 13.533], ["Hf", 3.277, 2.082, 13.533], ["Hf", 2.315, 4.653, 15.023], ["Hf", 5.302, 5.533, 15.05], ["Hf", 1.447, 1.579, 15.891], ["Hf", 4.464, 2.58, 16.131], ["Hf", 4.499, 8.057, 16.575], ["Hf", 1.509, 7.13, 16.612], ["Hf", 0.674, 4.196, 17.566], ["Hf", 3.653, 5.124, 17.748], ["Hf", 5.74, 1.216, 18.511], ["Hf", 2.753, 2.113, 18.647], ["Hf", 5.777, 6.726, 19.297], ["Hf", 2.792, 7.637, 19.431], ["Hf", 4.911, 3.754, 20.224], ["Hf", 1.916, 4.668, 20.383], ["Hf", 4.041, 0.801, 21.159], ["Hf", 1.058, 1.709, 21.283], ["Hf", 4.058, 6.275, 21.977], ["Hf", 1.073, 7.19, 22.13], ["Hf", 3.194, 3.325, 22.895], ["Hf", 6.179, 4.231, 23.042], ["Hf", 2.334, 0.372, 23.797], ["Hf", 5.324, 1.279, 23.945], ["Hf", 2.337, 5.842, 24.662], ["Hf", 5.325, 6.749, 24.811], ["Hf", 1.481, 2.889, 25.565], ["Hf", 4.466, 3.802, 25.714], ["Hf", 1.479, 8.356, 26.459], ["Hf", 3.61, 0.848, 26.605]], "upper_crystal": {"fills_the_heights_above_A": 26.967, "vectors_A": [[5.9747, 0.0, 0.0], [0.8561, 8.419, 0.0], [-0.8561, -2.9508, 0.8889]], "atoms_A": [["Hf", 7.04, 1.714, 21.263], ["Hf", 4.909, 3.754, 20.226]]}}, "run_times": ["r²SCAN relaxation between two leads, in our DFT code (92 atoms): 396 s on 32 vCPUs (AMD EPYC 9755).", "r²SCAN transmission in our DFT code (128 atoms): 129 s on one H100.", "PBEsol transmission in our DFT code (128 atoms): 149 s on one H100.", "LAK transmission in our DFT code (128 atoms): 169 s on one H100.", "PBEsol+SOC transmission in our DFT code (128 atoms): 756 s on one H100."]}